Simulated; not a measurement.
{"formula": "La2MgRh4Sb3", "space_group": "P-4m2", "property": "Bader charges", "method": {"name": "r²SCAN, with Bader's analysis of the density", "program": "our DFT code", "known_error": "In our tests on over 100 crystals, our DFT code's and VASP's mean charges of an element differed by 0.01 e in the median, and by about 0.3 e at most, in perchlorates, where our DFT code's match a calculation with all the electrons."}, "notes": ["Sites are numbered by element in the order of the structure's list, and are given only where an element's atoms differ by 0.05 e or more.", "A Bader charge is not an oxidation state: in a salt it's usually smaller, and in an alloy it also counts how the atoms share the space.", "Our own script averages the atoms' charges, and gives any maximum of the density on a bond between two like atoms of a non-metal or metalloid to those atoms.", "Electrons between the atoms, as in an electride, count as an atom's unless the density has a maximum there.", "The values leave out spin–orbit coupling."], "structure": {"cell": {"a": 4.395, "c": 10.98}, "sites": [["La", "2g", 0, 0.5, 0.249], ["Mg", "1a", 0, 0, 0], ["Rh", "1c", 0.5, 0.5, 0.5], ["Rh", "1d", 0, 0, 0.5], ["Rh", "2g", 0, 0.5, 0.8662], ["Sb", "1b", 0.5, 0.5, 0], ["Sb", "2g", 0, 0.5, 0.6325]], "relaxed_in": "r²SCAN", "starting_structure": "a calculated one from the Alexandria database"}, "values": {"mean_charges_e": {"La": 1.57, "Mg": 1.52, "Rh": -1.05, "Sb": -0.16}, "charges_of_unlike_sites_e": {"Rh1": -0.63, "Rh2": -0.64, "Rh3": -1.46, "Sb1": -0.43, "Sb2": -0.02}, "mean_basin_volumes_Å3": {"La": 22.3, "Mg": 6.3, "Rh": 23.0, "Sb": 23.1}}, "ground_state": {"method": "r²SCAN", "program": "our DFT code", "energy_above_hull_meV_per_atom": 4, "magnetic_order": "none"}, "run_times": {"this_property": ["Our DFT code, r²SCAN single point with Bader charges (10 atoms, 384 k-points): 41 s on 4 vCPUs (AMD EPYC)."]}}